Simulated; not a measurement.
{"formula": "RbCrTeO6", "space_group": "P312", "property": "effective masses", "method": {"name": "r²SCAN without spin–orbit coupling or phonons, as the bare bands' conductivity masses, averaged over each edge's carriers at 300 K", "program": "The DFT code and BoltzTraP2 26.3.1"}, "notes": ["A carrier's mass is the harmonic mean over directions.", "The distance to the next band is the least at one k-point, among the states within 0.1 eV of the edge.", "The masses are averaged over magnetic domains.", "The moments are held in their order, which a real crystal may have lost at 300 K. Another order, even of nearly the same energy, can halve or double a heavy mass.", "Values are capped at 50 mₑ. A heavier mass is only rough, and the interpolation's noise can make it far too light.", "The remaining notes are on the crystal's structure and ground state.", "r²SCAN can choose the wrong magnetic order, or give one to a crystal that really has none."], "caution": "Some of these results are doubtful; see the notes after them.", "values": {"electron_mass_mₑ": 37, "electron_masses_by_direction_mₑ": {"in the ab plane": 32, "along c": "over 50"}, "electron_density_of_states_mass_mₑ": 23, "effective_density_of_conduction_states_at_300_K_per_cm3": 2.8e+21, "distance_to_the_next_conduction_band_of_its_spin_eV": 0.06, "hole_mass_mₑ": 9.8, "hole_masses_by_direction_mₑ": {"in the ab plane": 6.8, "along c": "over 50"}, "hole_density_of_states_mass_mₑ": 8.4, "effective_density_of_valence_states_at_300_K_per_cm3": 6.1e+20, "distance_to_the_next_valence_band_of_its_spin_eV": 0.83}, "structure": {"cell": {"a": 5.106, "c": 6.29}, "sites": [["Rb", "1a", 0, 0, 0], ["Cr", "1d", "1/3", "2/3", 0.5], ["Te", "1f", "2/3", "1/3", 0.5], ["O", "6l", 0.01, 0.4086, 0.6734]], "relaxed_in": "r²SCAN", "starting_structure": "a calculated one from the Alexandria database"}, "ground_state": {"method": "r²SCAN", "program": "dft", "energy_above_hull_meV_per_atom": 99, "magnetic_order": "antiferromagnetic"}, "notes_on_the_results": {"notes": ["Electrons: 31.6 mₑ in the ab plane and 60 along c, with a harmonic mean of 37.5. Their density-of-states mass, with all bands and valleys, is 23.2 mₑ. At the edge's own wavevector, the next band of its spin lies 0.12 eV higher. Among the states within 0.1 eV of the edge, that vertical distance falls to about 0.06 eV.", "Holes: 6.83 mₑ in the ab plane and 75 along c, with a harmonic mean of 9.79. Their density-of-states mass, with all bands and valleys, is 8.41 mₑ. At the edge's own wavevector, the next band of its spin lies 0.92 eV lower. Among the states within 0.1 eV of the edge, that vertical distance falls to about 0.83 eV.", "The gap of these bands, 0.93 eV, is well under HSE06's, 2.61, but HSE06 can overstate the gaps of such compounds, so either may be the nearer.", "The magnetic cell is twice as large as the crystal's primitive cell. That folds the bands, so the next band can be the same one, brought from another wavevector.", "The remaining notes are on the crystal's structure and ground state.", "Without a U, the gap in r²SCAN of a compound with moments on an open d shell can be several times too narrow."], "on_the_method": {"known_error": "We have no test on magnets or on bands as narrow as its electrons' and holes', whose masses depend strongly on the functional, and whose real carriers often hop as small polarons."}}, "run_times": {"this_property": ["r²SCAN single point with band energies, 5 runs (18 atoms, 192 k-points, spin-polarised): from 33 s (bands at 1 k-point) to 2.4 min (bands at 320 k-points) on 16 vCPUs (Intel Xeon), summing to 6.1 min.", "BoltzTraP2, band interpolation and Boltzmann transport (18 atoms, 6 bands, 169 irreducible k-points): 3 s on 4 vCPUs (AMD EPYC).", "Together these used 98 vCPU-minutes."]}}